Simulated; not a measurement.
{"property": "core-level binding energies and their shifts (XPS)", "surface": "hydroxylated monoclinic ZrO₂(-111), with 4.5 bridging OH per nm²", "species": "The face's own top atoms, with nothing added.", "structure_from": "r²SCAN+rVV10 in our DFT code relaxed it.", "series": ["Core levels of hydroxylated crystalline oxides, changing the oxide", "Core levels of monoclinic ZrO₂(-111), changing how the surface is ended"], "slab": "The slab was cut from the bulk crystal, with 3 trilayers, of which the lowest is held. Water was split on it, at places that were sought with the learned potential PET-MAD and ranked in r²SCAN+rVV10. Its back has the same ending, which is held too. Here its cell has 12 H, 78 O and 36 Zr in all, on 1.33 nm². Every OH bridges two Zr, whereas half of those on the like face of HfO₂ are terminal, so the two differ in their sites as well as their cation.", "definition": "A binding energy is the energy that takes one electron out of that atom's core shell, with the other electrons relaxed and the nuclei held, as in the main line of an X-ray photoelectron spectrum (XPS). It counts from the clean face's vacuum level, with the substrate's own lines held where they are on the clean face, as spectra are aligned in practice. A measured spectrum counts from the sample's Fermi level, and so lies several eV lower, so it's the distances between the lines here, the substrate's included, that compare with one. A shift is this line less the other, so that a positive one is a higher binding energy. Its initial-state part is the change in the depth of the shell's Kohn–Sham level without a hole, and its final-state part is the rest, which is negative where the hole is better screened. Satellites, multiplets and vibrations are left out.", "method": "Plane-wave PAW DFT in VASP 6.6.1, in r²SCAN, HSE06 and PBEsol, all on that one structure, with a cutoff of 450 eV, real-space projectors, Gaussian smearing of 0.05 eV, the Γ point, and the Coulomb kernel cut off across the vacuum. The PAW files are H, O and Zr_sv. Each energy is the difference of two self-consistent total energies, with and without the hole (ΔSCF). The hole is spherical and has no spin, and the rest of the core is frozen. The runs have no spin. The electron leaves the slab. Our own classical correction turns the thin slab, with a hole in every cell, into a thick solid with one hole. It treats the hole as a charge in a layered dielectric (after Komsa and Pasquarello, Phys. Rev. Lett. 110, 095505, 2013), whose permittivity is the slab's own answer to a field in r²SCAN. With a hole the bands' fillings are held, with few or no empty bands, so VASP's warnings of too few bands and of their order are expected. The energy is minimised until a step gains under 3 meV, or for at most 16 steps (twice, if those still gain over 30), in PBEsol from the ground state's orbitals, and then in each other functional from the last one's. That aims at the state which grows out of the ground state, though where the hole pulls an empty level down, electrons can drift into it. Charges are Bader's, from critic2, and count the hole's own. They're only a rough guide to a shift, since a hole makes its atom's basin swell, and the border between two atoms of one element moves easily. A bond here is a distance within about 0.4 Å of the sum of two covalent radii.", "scale": "The calculation gives only differences, so each functional is made to match one measured line of each element, which no shift depends on: O 1s at 539.9 eV in H2O gas (as given by Ozaki et al., 2016); Zr 3d5/2 at 178.8 eV from the Fermi level in zirconium (as given by the X-Ray Data Booklet), with HSE06 made to match r²SCAN on ZrCl4 gas instead. ", "known_errors": "Our lab check was on OH, water and small molecules on oxides, half of them on TiO₂. r²SCAN missed 14 measured shifts between two lines of one element in one sample by 0.30 eV on average, or 11% of their mean size (HSE06 by 0.31 eV and PBEsol by 0.29 eV), and by 1.1 at most, and had the right sign in 14 of the 14 of 0.2 eV or more. It missed 4 distances between lines of unlike elements by 0.34 eV on average, or 0.16% (HSE06 by 0.26 eV and PBEsol by 0.53 eV), and by 0.5 at most. That met our own marks. It had no case like this one, with such a species on this sort of substrate, so these values' errors may be larger. A transition metal's own line in a compound is less sure: r²SCAN missed 6 measured shifts of Ti, Cr, Fe and Co between gases by 0.45 eV on average, or 18% (HSE06 by 0.30 eV). The scale of Zr is set in a metallic crystal, and carries over to other materials less well. On such scales r²SCAN's binding energies of gases were off from measurements by -0.1 to +0.1 eV for Sn, -1.2 to -0.3 eV for Ti, -1.1 to -0.3 eV for Cr, +0.3 to +0.4 eV for Fe and +0.2 to +0.9 eV for Co (at most 0.3%), and no other element was tested. A distance between such a line and another element's has that error too, and shifts between like compounds should be surer. On the molecules by which we chose the PAW files, r²SCAN's shifts differed on average from those of all-electron PySCF, whose whole core relaxes, by 0.03 eV for O (2%; 8 molecules; 0.05 eV in the final-state part alone) and 0.05 eV for Zr (2%; 4 molecules; 0.05 eV in the final-state part alone). In tests on a few insulators and semiconductors, a line moved by 0.03 eV on average and 0.16 at most with the holes twice as far apart, at the same coverage (21 holes, in PBEsol); by 0.03 eV on average and 0.10 at most with a thicker slab (9 holes, in PBEsol); by 0.01 eV on average and 0.08 at most with a finer k-mesh (15 holes, in PBEsol); by 0.03 eV on average and 0.13 at most with a cutoff of 600 eV and exact projectors (9 holes, in r²SCAN). Between our thin slabs of one compound, the distance of the substrate's own lines from each other varies by up to about 0.4 eV (0.7 in SrTiO₃). A line also depends on its structure: bonds 0.02 Å shorter moved one molecule's Hf 4f by 0.22 eV.", "substrate": {"about": "Its own lines are of a hole on one atom near the clean slab's middle, which is only 5 Å under its outermost atoms, moved by their initial-state shifts to the mean of that element's atoms there.", "binding_energy_eV": {"Zr 3d5/2": {"r²SCAN": 186.1, "HSE06": 186.12, "PBEsol": 185.78}, "O 1s": {"r²SCAN": 534.66, "HSE06": 534.63, "PBEsol": 534.83}}, "standard_deviation_of_those_atoms'_levels_in_r²SCAN_eV": {"Zr": 0.05, "O": 0.22}, "electronic_permittivity_in_the_slab's_middle_in_r²SCAN": 4.9}, "lines": [{"line": "O 1s", "atom": "O1", "which_is": "O bonded to H and 2 Zr", "atoms_like_it_with_itself": 3, "bond_lengths_ang": {"H": [0.96], "Zr": [2.19, 2.36]}, "height_over_the_clean_face's_outermost_heavy_atom_ang": 0.0, "binding_energy_eV": {"r²SCAN": 535.68, "HSE06": 535.68, "PBEsol": 535.74}, "shifts": [{"from": "the substrate's own line", "eV": {"r²SCAN": 1.02, "HSE06": 1.04, "PBEsol": 0.91}, "initial-state_part_in_r²SCAN_eV": 0.07, "final-state_part_in_r²SCAN_eV": 0.95}], "in_r²SCAN": {"bader_charge_without_and_with_the_hole_e": [-1.29, null], "correction_for_the_hole's_images_already_included_eV": 2.33}}, {"line": "O 1s", "atom": "O2", "which_is": "O bonded to H and 2 Zr", "atoms_like_it_with_itself": 3, "bond_lengths_ang": {"H": [0.96], "Zr": [2.22, 2.22]}, "height_over_the_clean_face's_outermost_heavy_atom_ang": -0.3, "binding_energy_eV": {"r²SCAN": 536.22, "HSE06": 536.23, "PBEsol": 536.25}, "shifts": [{"from": "the substrate's own line", "eV": {"r²SCAN": 1.56, "HSE06": 1.59, "PBEsol": 1.42}, "initial-state_part_in_r²SCAN_eV": 0.45, "final-state_part_in_r²SCAN_eV": 1.11}], "in_r²SCAN": {"bader_charge_without_and_with_the_hole_e": [-1.36, -0.82], "correction_for_the_hole's_images_already_included_eV": 2.3}}, {"line": "Zr 3d5/2", "atom": "Zr3", "which_is": "Zr bonded to 7 O", "atoms_like_it_with_itself": 3, "bond_lengths_ang": {"O": "2.07 to 2.36"}, "height_over_the_clean_face's_outermost_heavy_atom_ang": -1.2, "binding_energy_eV": {"r²SCAN": 186.55, "HSE06": 186.6, "PBEsol": 186.21}, "shifts": [{"from": "the substrate's own line", "eV": {"r²SCAN": 0.45, "HSE06": 0.48, "PBEsol": 0.43}, "initial-state_part_in_r²SCAN_eV": 0.38, "final-state_part_in_r²SCAN_eV": 0.07}], "in_r²SCAN": {"bader_charge_without_and_with_the_hole_e": [2.68, 2.71], "correction_for_the_hole's_images_already_included_eV": 2.16}}, {"line": "O 1s", "atom": "O4", "which_is": "O bonded to 3 Zr", "atoms_like_it_with_itself": 9, "bond_lengths_ang": {"Zr": [2.08, 2.22, 2.27]}, "height_over_the_clean_face's_outermost_heavy_atom_ang": -1.2, "binding_energy_eV": {"r²SCAN": 534.07, "HSE06": 534.06, "PBEsol": 534.26}, "shifts": [{"from": "the substrate's own line", "eV": {"r²SCAN": -0.59, "HSE06": -0.58, "PBEsol": -0.56}, "initial-state_part_in_r²SCAN_eV": -0.53, "final-state_part_in_r²SCAN_eV": -0.06}], "in_r²SCAN": {"bader_charge_without_and_with_the_hole_e": [-1.34, -0.82], "range_of_the_like_atoms'_initial-state_shifts_from_this_one_eV": [-0.11, 0.24], "correction_for_the_hole's_images_already_included_eV": 2.19}}, {"line": "Zr 3d5/2", "atom": "Zr5", "which_is": "Zr bonded to 6 O", "atoms_like_it_with_itself": 3, "bond_lengths_ang": {"O": [1.98, 2.05, 2.09, 2.1, 2.21, 2.32]}, "height_over_the_clean_face's_outermost_heavy_atom_ang": -1.7, "binding_energy_eV": {"r²SCAN": 185.88, "HSE06": 185.89, "PBEsol": 185.6}, "shifts": [{"from": "the substrate's own line", "eV": {"r²SCAN": -0.22, "HSE06": -0.23, "PBEsol": -0.19}, "initial-state_part_in_r²SCAN_eV": -0.36, "final-state_part_in_r²SCAN_eV": 0.14}], "in_r²SCAN": {"bader_charge_without_and_with_the_hole_e": [2.62, 2.67], "correction_for_the_hole's_images_already_included_eV": 2.14}}, {"line": "O 1s", "atom": "O6", "which_is": "O bonded to 4 Zr", "atoms_like_it_with_itself": 6, "bond_lengths_ang": {"Zr": [2.14, 2.17, 2.21, 2.25]}, "height_over_the_clean_face's_outermost_heavy_atom_ang": -2.6, "binding_energy_eV": {"r²SCAN": 534.58, "HSE06": 534.61, "PBEsol": 534.77}, "shifts": [{"from": "the substrate's own line", "eV": {"r²SCAN": -0.08, "HSE06": -0.03, "PBEsol": -0.06}, "initial-state_part_in_r²SCAN_eV": -0.1, "final-state_part_in_r²SCAN_eV": 0.02}], "in_r²SCAN": {"bader_charge_without_and_with_the_hole_e": [-1.33, -0.84], "range_of_the_like_atoms'_initial-state_shifts_from_this_one_eV": [-0.01, 0.05], "correction_for_the_hole's_images_already_included_eV": 2.11}}, {"line": "Zr 3d5/2", "atom": "Zr7", "which_is": "Zr bonded to 7 O", "atoms_like_it_with_itself": 6, "bond_lengths_ang": {"O": "2.05 to 2.25"}, "height_over_the_clean_face's_outermost_heavy_atom_ang": -2.0, "binding_energy_eV": {"r²SCAN": 186.24, "HSE06": 186.27, "PBEsol": 185.92}, "shifts": [{"from": "the substrate's own line", "eV": {"r²SCAN": 0.14, "HSE06": 0.14, "PBEsol": 0.14}, "initial-state_part_in_r²SCAN_eV": 0.04, "final-state_part_in_r²SCAN_eV": 0.1}], "in_r²SCAN": {"bader_charge_without_and_with_the_hole_e": [2.65, 2.71], "correction_for_the_hole's_images_already_included_eV": 2.13}}, {"line": "O 1s", "atom": "O8", "which_is": "O bonded to 3 Zr", "atoms_like_it_with_itself": 3, "bond_lengths_ang": {"Zr": [2.05, 2.09, 2.15]}, "height_over_the_clean_face's_outermost_heavy_atom_ang": -1.8, "binding_energy_eV": {"r²SCAN": 534.34, "HSE06": 534.33, "PBEsol": 534.52}, "shifts": [{"from": "the substrate's own line", "eV": {"r²SCAN": -0.32, "HSE06": -0.31, "PBEsol": -0.31}, "initial-state_part_in_r²SCAN_eV": -0.4, "final-state_part_in_r²SCAN_eV": 0.08}], "in_r²SCAN": {"bader_charge_without_and_with_the_hole_e": [-1.31, -0.81], "correction_for_the_hole's_images_already_included_eV": 2.15}}, {"line": "O 1s", "atom": "O9", "which_is": "O bonded to 3 Zr", "atoms_like_it_with_itself": 3, "bond_lengths_ang": {"Zr": [2.07, 2.09, 2.21]}, "height_over_the_clean_face's_outermost_heavy_atom_ang": -2.8, "binding_energy_eV": {"r²SCAN": 534.17, "HSE06": 534.15, "PBEsol": 534.36}, "shifts": [{"from": "the substrate's own line", "eV": {"r²SCAN": -0.49, "HSE06": -0.49, "PBEsol": -0.47}, "initial-state_part_in_r²SCAN_eV": -0.4, "final-state_part_in_r²SCAN_eV": -0.09}], "in_r²SCAN": {"bader_charge_without_and_with_the_hole_e": [-1.3, -0.81], "correction_for_the_hole's_images_already_included_eV": 2.09}}], "agreement_of_the_functionals": {"shifts_whose_sign_they_agree_on": 8, "shifts_whose_sign_they_disagree_on": 0, "other_shifts_within_0.1_eV_of_zero_in_one_or_more": 1, "their_mean_span": "0.06 eV, or 11% of the shifts' mean size"}, "structure": {"about": "In Å, with z along the outward normal. The atoms with lines are numbered, and the slab's nearest atoms follow.", "cell_ang": [[11.97, 0.0, 0.0], [-4.981, 11.115, 0.0], [0.0, 0.0, 21.0]], "atoms": ["O1 0.00 0.00 0.00", "O2 4.38 6.83 -0.27", "Zr3 2.64 7.81 -1.24", "O4 3.51 2.06 -1.16", "Zr5 8.59 7.53 -1.65", "O6 0.35 0.52 -2.63", "Zr7 -0.80 2.34 -2.01", "O8 4.26 4.45 -1.78", "O9 3.76 7.10 -2.83", "H 4.89 7.45 0.26", "H -0.45 0.75 0.40", "O 8.53 7.15 -3.59", "Zr 5.52 6.05 -2.01", "O -2.06 0.74 -1.78", "O 8.18 9.49 -1.23", "Zr 5.44 2.65 -1.70", "Zr 3.70 6.61 -4.86", "O 10.58 8.15 -1.78", "Zr 2.27 3.82 -1.65", "O 0.99 2.33 -0.91", "O 7.31 6.03 -0.91", "O 1.02 7.93 -2.63", "Zr 1.97 0.40 -1.24", "O -0.56 2.44 -4.14", "Zr -0.03 0.42 -4.77", "O 1.86 5.78 -1.23", "Zr -0.88 -1.06 -1.70", "O 1.66 9.74 -0.91", "O 0.11 4.32 -2.34", "O -2.56 3.40 -2.83", "O 9.83 5.76 -1.16", "O -1.94 3.13 -0.27", "O 4.18 9.47 -1.16"]}, "run_times": ["the ground state of a slab in VASP, in PBEsol and then r²SCAN and then HSE06, with its answer to a field (126 atoms): 4,272 s on 16 vCPUs (AMD EPYC).", "a core hole of a slab in VASP, in PBEsol and then r²SCAN and then HSE06, 11 runs (126 atoms): 1,408 to 2,612 s each on 16 vCPUs (AMD EPYC, Intel Xeon)."]}